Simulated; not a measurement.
{"formula": "Ca8ZnSn2", "space_group": "C2/m", "property": "Bader charges", "method": {"name": "r²SCAN, with Bader's analysis of the density", "program": "our DFT code", "known_error": "In our tests on over 100 crystals, our DFT code's and VASP's mean charges of an element differed by 0.01 e in the median, and by about 0.3 e at most, in perchlorates, where our DFT code's match a calculation with all the electrons."}, "notes": ["Sites are numbered by element in the order of the structure's list, and are given only where an element's atoms differ by 0.05 e or more.", "A Bader charge is not an oxidation state: in a salt it's usually smaller, and in an alloy it also counts how the atoms share the space.", "Our own script averages the atoms' charges, and gives any maximum of the density on a bond between two like atoms of a non-metal or metalloid to those atoms.", "Electrons between the atoms, as in an electride, count as an atom's unless the density has a maximum there.", "The values leave out spin–orbit coupling.", "The remaining notes are on the crystal's structure and ground state.", "r²SCAN can give a metal moments that are too large, or that the real one lacks, and can choose the wrong order."], "caution": "The crystal's structure or ground state is in some doubt; see the notes after the results.", "values": {"mean_charges_e": {"Ca": 1.14, "Zn": -3.45, "Sn": -2.82}, "charges_of_unlike_sites_e": {"Ca1": 1.01, "Ca2": 1.23, "Ca3": 1.19, "Ca4": 1.13}, "mean_basin_volumes_Å3": {"Ca": 20.2, "Zn": 69.6, "Sn": 63.7}}, "structure": {"cell": {"a": 19.348, "b": 5.286, "c": 7.322, "beta": 106.78}, "sites": [["Ca", "4i", 0.0942, 0, 0.4378], ["Ca", "4i", 0.1559, 0, 0.9535], ["Ca", "4i", 0.2927, 0, 0.7035], ["Ca", "4i", 0.4728, 0, 0.2099], ["Zn", "2a", 0, 0, 0], ["Sn", "4i", 0.3124, 0, 0.2864]], "relaxed_in": "r²SCAN", "starting_structure": "a calculated one from the Alexandria database"}, "ground_state": {"method": "r²SCAN", "program": "our DFT code", "energy_above_hull_meV_per_atom": 42, "magnetic_order": "ferromagnetic", "kind_of_order_is_decided_in_this_method": false}, "notes_on_the_results": {"notes": ["The remaining notes are on the crystal's structure and ground state.", "The magnetic order is undecided, since the lowest states are too close to rank with confidence."]}, "run_times": {"this_property": ["Our DFT code, r²SCAN single point with Bader charges, 2 runs (11 atoms, 288 k-points, spin-polarised): 73 to 95 s each on 16 vCPUs (AMD EPYC)."]}}